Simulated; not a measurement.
{"formula": "Y5Pt2Ge5", "space_group": "C2/m", "property": "optical response and colour of a metal", "method": {"name": "r²SCAN", "program": "dft", "known_error": "In our tests on 21 metals, its reflectance near 633 nm missed the measured one by 4 percentage points in the median, but by 19 to 28 in copper, TiN and AuAl₂, and in an earlier test by 38 in VN."}, "notes": ["The spectrum is that of independent particles, without local fields or spin–orbit coupling. The free electrons' damping isn't calculated, but taken as 0.1 eV. The transitions between bands are smeared by 0.1 eV, and their lifetimes, which would smooth peaks and dips, are left out.", "A reflectance is a flat surface's at normal incidence, and the colour is that of its mirror reflection in daylight. They and ε are means over polarisations. The film is free-standing and has that mean ε, and the sunlight is AM1.5G. The sphere is far smaller than the wavelength, and a value for a range is a mean over photon energy. The dip is the lowest clear local minimum from 390 to 750 nm, and its place is only rough.", "The lowest plasmon is taken as the first energy at which ε₁ rises through zero with an ε₂ under 2, or under 5 if that zero is sharp. The strongest peak of energy loss can lie far higher. Over 8 eV ε₁ often grazes zero, so the plasmon can be many eV wide, and another zero could have counted. Its energy hasn't been tested against measurement."], "values": {"unscreened_plasma_energy_of_free_electrons_eV": 2.63, "least_unscreened_plasma_energy_over_polarisations_eV": 1.67, "polarisation_of_plasmon_and_onset": "in the direction in which the crystal conducts best", "lowest_plasmon_eV": 14.75, "interband_onset_eV": null, "reflectance_percent": {"450 nm": 45, "550 nm": 45, "633 nm": 50, "650 nm": 51}, "permittivity_at_633_nm": {"ε1": 0.91, "ε2": 16}, "dip_in_reflectance": {"wavelength_nm": 490, "reflectance_percent": 42}, "interband_ε2": {"0.5 eV": 45, "0.75 eV": 42, "1 eV": 31, "1.25 eV": 25, "1.5 eV": 23, "2 eV": 16, "3 eV": 14, "5 eV": 9.1}, "colour_CIELAB": {"L*": 73, "a*": 4, "b*": 2, "C*": 4}, "sunlight_absorbed_by_an_opaque_piece_percent": 47, "daylight_through_a_10_nm_film_percent": 32, "width_of_hyperbolic_range_eV": 0.0, "absorption_of_a_small_sphere_in_water_um2_per_um3": {"400 to 700 nm": 16, "700 to 1350 nm": 5.3}, "mean_interband_ε2_from_800_to_2500_nm": 32}, "structure": {"cell": {"a": 15.086, "b": 4.247, "c": 10.939, "beta": 130.98}, "sites": [["Y", "2a", 0, 0, 0], ["Y", "4i", 0.1124, 0, 0.42], ["Y", "4i", 0.1984, 0, 0.8232], ["Pt", "4i", 0.36, 0, 0.7467], ["Ge", "2d", 0, 0.5, 0.5], ["Ge", "4i", 0.2535, 0, 0.3105], ["Ge", "4i", 0.4373, 0, 0.1652]], "relaxed_in": "r²SCAN", "starting_structure": "a calculated one from the Alexandria database"}, "ground_state": {"method": "r²SCAN", "program": "dft", "energy_above_hull_meV_per_atom": 94, "magnetic_order": "none"}, "notes_on_the_results": {"notes": ["The free electrons' plasma energy is 2.63 eV (3.1 at 23° from a, 2.9 along b and 1.7 at 64° from c). The plasmon is given for light polarised in the direction in which the crystal conducts best. That polarisation's ε₁ first rises through zero at 1.92 eV, but with an ε₂ of 14 that is too damped to count as a plasmon. The lowest zero that is sharp, or has little loss, is the plasmon at 14.75 eV.", "For light polarised in the direction in which the crystal conducts best, the ε₂ of the transitions between bands is already over 1 at 0.3 eV, the lowest energy that is looked at, so no onset is given. A clear window, in which it stays under 1 just above the plasmon, is looked for only where the plasmon lies under 5 eV.", "At 633 nm, by axis, ε is −5.7 + 14i at 25° from c, 4.0 + 13i along b and 4.4 + 21i at 16° from a. Depending on the polarisation, the reflectance runs from 43 to 55%, a contrast of 12 points.", "The absorption of a small sphere of it in water has no strong, clear peak between 0.5 and 5 eV, but rises to 59 μm² per μm³ by 5 eV. The sphere's plasmon needs ε₁ near −3.5 and a small ε₂.", "From 0.3 eV, the lowest energy that is looked at, to 2.50 eV, ε₁ is negative for one polarisation and positive for another, and that is the widest of several such stretches. But to count as hyperbolic it has to be larger in size than ε₂ in both, and no such range is 0.05 eV wide. Within that stretch it comes nearest at 0.39 eV, where ε is −40 + 52i along b and 34 + 44i at 63° from a."]}, "run_times": {"this_property": ["r²SCAN single point with independent-particle optics (12 atoms, 240 k-points, 191 bands, k·p interpolation between the k-points): 2.0 min on 16 vCPUs (Intel Xeon)."]}}